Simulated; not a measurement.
{"title": "On GaF₃(01-12) with one added GaF₃ unit, one Ga atom takes 2 OCH₃ in exchange for the surface's halide", "sort": "ligand exchange", "process": "A model of a step in thermal atomic layer etching. Materials and reagents are varied systematically, so this pair needn't be a known or workable etch.", "surface": "GaF₃(01-12) with one added GaF₃ unit. The reacting atom is the added Ga. It starts with 6 F as neighbours, of which 1 F is terminal.", "notation": "Each energy is that of its equation's right side less the left, so it's negative where energy is released. What isn't in square brackets is a gas.", "series": [{"series": "On fluorides and fluorinated surfaces, a metal atom takes 2 OCH₃ in exchange for the surface's halide", "what_changes": "the surface", "here": "GaF₃(01-12) with one added GaF₃ unit"}, {"series": "On surfaces of GaF₃, a metal atom takes 2 OCH₃ in exchange for the surface's halide", "what_changes": "the face or the site", "here": "GaF₃(01-12) with one added GaF₃ unit"}, {"series": "On GaF₃(01-12) with one added GaF₃ unit, one Ga atom takes 2 of an anionic ligand in exchange for the surface's halide", "what_changes": "the ligand", "here": "OCH₃"}, {"series": "On GaF₃(01-12) with one added GaF₃ unit, one Ga atom takes one OCH₃ after another", "what_changes": "their number", "here": 2}], "method": {"slab": "The slab was cut from the crystal, at r²SCAN+rVV10's lattice, as a stoichiometric and nonpolar one whose ending the learned potential PET-MAD chose. Both its sides were relaxed in r²SCAN+rVV10 before its lowest atoms were held. One formula unit was then put on top, in the lowest place that the potential found, as a model of a rough surface. For this record DFT relaxed all but the 56 held atoms of the slab's 196 (Ga₄₉F₁₄₇), in a periodic cell of 14.21 by 14.21 Å at 86° (2.01 nm²) that is 32.5 Å high.", "dft": "Plane-wave PAW DFT in our DFT code, with a cutoff of 570 eV (around which the plane waves fade out), the Γ point alone, Gaussian smearing of 0.02 eV and a dipole correction. Each gas is one molecule in a box, at the same cutoff. Structures were converged on r²SCAN+rVV10's own forces, to 0.03 eV/Å unless a doubt says otherwise, by our optimiser, in which a learned potential only chooses the next point. Each energy is then a single point with a search for lower electronic states, magnetic ones included. The values in HSE06-D3(BJ), rev-vdW-DF2, RPBE and ωB97M-V are such single points on r²SCAN+rVV10's structures, and not those methods' own minima or saddles. RPBE has no dispersion term, so can put a state that dispersion binds, as it does a large adsorbed molecule, far too high.", "search": "Each changed surface was searched with the potential PET-MAD-S 1.6, learned from r²SCAN without spin, with D3(BJ) added, in 144 to 480 relaxations from random starts, short hot dynamics, ligands placed anew and hops of anions. Only forms in which every ligand is whole and bonded to the reacting atom, and no other metal atom has moved by over 1.6 Å, were counted. Those counts include a deeper search, from new starts and with more moves of anions, for the surface with 2 OCH₃ on its Ga atom and 2 F fewer and the surface without its Ga atom and 3 F. The vacancy was also searched without the limit on moves, which gained 0.1 eV at most. Molecules' shapes and spins were searched with the learned potential OrbMol-v2. DFT relaxed the lowest one or few of each, and its own lowest is given. A lower form may exist.", "crystal": "The bulk crystal is GaF₃ in the space group R-3c, relaxed in r²SCAN+rVV10, with a 5×5×5 mesh of k-points."}, "known_errors": ["This sort missed our check against the temperatures at which chlorosilanes and TiCl₄ begin to etch fluoride powders, which tests only an order. Over 17 cases, the energy of an atom's whole removal from one flat face in r²SCAN+rVV10 put 28 of 38 like pairs (74%) in the measured order, where the mark was 75% and chance gives 50%. Those cases rest on seven slabs, and no other ligand or sort of surface was tested.", "A search with twice the effort and another seed led DFT to a form of one of the changed surfaces over 0.1 eV lower in 11 of 46 repeated cases (by up to 1.33 eV). Those repeats were made without any deeper search. On halides, slabs with 1.5 to 2.1 times the atoms changed 12 cases' energies by 0.076 eV on average (2.1% of their mean size), and by at most 0.22. VASP, on the same structures and where it found the same total moments, changed 26 cases' energies by 0.035 eV on average (1.3% of their mean size), and by at most 0.18. A finer k-mesh changed 24 cases' energies by 0.007 eV on average (0.2% of their mean size), and by at most 0.08.", "With two or more ligands on the atom, one search alone can miss a far lower form. ", "Molecules and crystals passed our check of the changes between like cases, against measured or tabulated enthalpies, which include the vibrations that these energies lack. r²SCAN+rVV10's mean errors, with their shares of the enthalpies' mean size, were 0.17 eV (5%) for 19 sublimations of halides, 0.10 eV (9%) for 13 gaseous dimers and adducts, 0.31 eV (33%) for 9 gas reactions that each exchange two to four F for Cl (half of it from InF₃ alone) and 0.33 eV (35%) for 4 reactions that form gaseous acetylacetonates. In the first two groups its values mostly lie above the enthalpies. On r²SCAN+rVV10's structures the four shares were 4, 8, 50 and 52% in HSE06-D3(BJ); 11, 10, 39 and 46% in rev-vdW-DF2; 43, 42, 41 and 53% in RPBE; 4, 5, 35 and 24% in ωB97M-V.", "Energies are electronic ones, extrapolated to no smearing, with no zero-point, thermal or entropy terms and no spin–orbit coupling. They hold for this slab and coverage, and the slab's size wasn't varied for this case.", "These are differences between minima. No barrier was calculated, nor any decomposition of the ligands, and each gas is the one written molecule, though some would condense or form larger ones."], "values": [{"quantity": "energy to take up the last ligand from its acid", "definition": "[the surface with 1 OCH₃ on its Ga atom and 1 F fewer] + CH₃OH → [the surface with 2 OCH₃ on its Ga atom and 2 F fewer] + HF", "eV": {"r²SCAN+rVV10": -0.18, "HSE06-D3(BJ)": -0.22, "rev-vdW-DF2": -0.22, "RPBE": 0.1, "ωB97M-V": -0.23}, "agreement": "The 4 methods with dispersion agree on the sign, and span 0.05 eV, or 28% of r²SCAN+rVV10's value. RPBE, without dispersion, has the opposite sign to r²SCAN+rVV10."}, {"quantity": "energy for the atom to leave with its ligands", "definition": "[the surface with 2 OCH₃ on its Ga atom and 2 F fewer] → [the surface without its Ga atom and 3 F] + GaF(OCH₃)₂", "eV": {"r²SCAN+rVV10": 4.05, "HSE06-D3(BJ)": 3.58, "rev-vdW-DF2": 3.21, "RPBE": 1.47, "ωB97M-V": 3.95}, "agreement": "The 4 methods with dispersion agree on the sign, and span 0.84 eV, or 21% of r²SCAN+rVV10's value. RPBE, without dispersion, has the same sign as r²SCAN+rVV10."}, {"quantity": "energy for the atom to leave as its plain halide", "definition": "[the starting surface] → [the surface without its Ga atom and 3 F] + GaF₃", "eV": {"r²SCAN+rVV10": 3.0, "HSE06-D3(BJ)": 2.49, "rev-vdW-DF2": 2.16, "RPBE": 0.95, "ωB97M-V": 2.8}, "agreement": "The 4 methods with dispersion agree on the sign, and span 0.84 eV, or 28% of r²SCAN+rVV10's value. RPBE, without dispersion, has the same sign as r²SCAN+rVV10."}, {"quantity": "energy of the whole removal from this site", "definition": "[the starting surface] + 2 CH₃OH → [the surface without its Ga atom and 3 F] + GaF(OCH₃)₂ + 2 HF", "eV": {"r²SCAN+rVV10": 3.47, "HSE06-D3(BJ)": 2.94, "rev-vdW-DF2": 2.57, "RPBE": 1.52, "ωB97M-V": 3.27}, "agreement": "The 4 methods with dispersion agree on the sign, and span 0.90 eV, or 26% of r²SCAN+rVV10's value. RPBE, without dispersion, has the same sign as r²SCAN+rVV10."}, {"quantity": "energy of the whole removal from the bulk crystal", "definition": "[one Ga atom's share of the bulk crystal] + 2 CH₃OH → GaF(OCH₃)₂ + 2 HF", "eV": {"r²SCAN+rVV10": 3.4, "HSE06-D3(BJ)": 2.99, "rev-vdW-DF2": 2.63, "RPBE": 1.71, "ωB97M-V": 3.22}, "agreement": "The 4 methods with dispersion agree on the sign, and span 0.77 eV, or 23% of r²SCAN+rVV10's value. RPBE, without dispersion, has the same sign as r²SCAN+rVV10."}, {"quantity": "dimerisation energy of the product", "definition": "2 GaF(OCH₃)₂ → (GaF(OCH₃)₂)₂", "eV": {"r²SCAN+rVV10": -2.35, "HSE06-D3(BJ)": -2.21, "rev-vdW-DF2": -1.98, "RPBE": -1.46, "ωB97M-V": -2.31}, "agreement": "The 4 methods with dispersion agree on the sign, and span 0.37 eV, or 16% of r²SCAN+rVV10's value. RPBE, without dispersion, has the same sign as r²SCAN+rVV10."}, {"quantity": "energy to take up the last ligand from another reagent", "definition": "[the surface with 1 OCH₃ on its Ga atom and 1 F fewer] + Si(CH₃)₃(OCH₃) → [the surface with 2 OCH₃ on its Ga atom and 2 F fewer] + SiF(CH₃)₃", "eV": {"r²SCAN+rVV10": -0.73, "HSE06-D3(BJ)": -0.73, "rev-vdW-DF2": -0.73, "RPBE": -0.51, "ωB97M-V": -0.75}, "agreement": "The 4 methods with dispersion agree on the sign, and span 0.02 eV, or 3% of r²SCAN+rVV10's value. RPBE, without dispersion, has the same sign as r²SCAN+rVV10."}, {"quantity": "energy of the whole removal from this site by that reagent", "definition": "[the starting surface] + 2 Si(CH₃)₃(OCH₃) → [the surface without its Ga atom and 3 F] + GaF(OCH₃)₂ + 2 SiF(CH₃)₃", "eV": {"r²SCAN+rVV10": 2.38, "HSE06-D3(BJ)": 1.93, "rev-vdW-DF2": 1.57, "RPBE": 0.29, "ωB97M-V": 2.24}, "agreement": "The 4 methods with dispersion agree on the sign, and span 0.81 eV, or 34% of r²SCAN+rVV10's value. RPBE, without dispersion, has the same sign as r²SCAN+rVV10."}], "notes": ["In the search for the surface with 1 OCH₃ on its Ga atom and 1 F fewer, the learned potential met a form 0.33 eV below its own lowest, in which a ligand broke up or bonded to another atom than a metal's, and which DFT didn't calculate. That form was passed over, so the state may be metastable."], "states": {"about": "All of these are r²SCAN+rVV10's, unless a key names another method. An atom's number is its place in the cell, and a bonded neighbour is any atom within about 1.3 times the sum of the covalent radii. A slab's gap and edges are those of the whole thin slab at its k-points, surface states and underside included, so they aren't the material's own. Where a molecule has no bound empty level, its LUMO is a state of its box. The dipole is the whole cell's, and is positive where its positive end is on top. Numbers differ from state to state. Positions are those of the reacting atom, its ligands and their bonded neighbours, or of the atoms around a vacancy, with the vacuum along +z.", "each": [{"state": "the starting surface", "formula": "Ga₄₉F₁₄₇", "bonded_neighbours_Å": {"Ga193": "F195 1.72, F194 1.91, F196 1.93, F177 1.97, F184 1.98, F172 2.29"}, "bonds_that_tie_it_to_the_surface_Å": {"Ga193": [1.91, 1.93, 1.97, 1.98, 2.29]}, "bader_charges_e": {"Ga193": 2.18}, "gap_eV": {"r²SCAN+rVV10": 4.47, "HSE06-D3(BJ)": 6.02}, "band_edges_from_the_vacuum_eV": {"r²SCAN+rVV10": {"highest_filled": -10.18, "lowest_empty": -5.71}, "HSE06-D3(BJ)": {"highest_filled": -11.37, "lowest_empty": -5.35}}, "dipole_e_Å": 0.08, "positions_Å": "F172 0.56 9.53 14.96; F177 -1.67 8.30 16.71; F184 1.10 10.98 16.79; Ga193 -0.15 9.48 17.13; F194 -1.40 10.79 16.54; F195 -0.20 9.50 18.85; F196 1.08 8.05 16.71"}, {"state": "the surface with 1 OCH₃ on its Ga atom and 1 F fewer", "formula": "Ga₄₉CH₃OF₁₄₆", "other_starts_relaxed_by_dft_lie_higher_by_eV": [0.14, 0.14], "bonded_neighbours_Å": {"Ga193": "F195 1.73, F194 1.91, F184 2.01, F177 2.01, F172 2.28, O196 1.91"}, "bonds_that_tie_it_to_the_surface_Å": {"Ga193": [1.91, 2.01, 2.01, 2.28]}, "ligands'_bonds_to_metal_atoms_Å": ["OCH₃: O196–Ga44 1.90, O196–Ga193 1.91"], "rise_from_its_starting_place_Å": -0.01, "bader_charges_e": {"Ga193": 2.14, "O196": -1.21, "sum over the ligands": -0.57}, "gap_eV": {"r²SCAN+rVV10": 3.53, "HSE06-D3(BJ)": 4.82}, "dipole_e_Å": 0.42}, {"state": "the surface with 2 OCH₃ on its Ga atom and 2 F fewer", "formula": "Ga₄₉C₂H₆O₂F₁₄₅", "other_starts_relaxed_by_dft_lie_higher_by_eV": [0.0, 0.14, 0.48], "bonded_neighbours_Å": {"Ga192": "F194 1.74, F193 1.96, F177 2.03, F172 2.25, O195 1.93, O200 1.96"}, "bonds_that_tie_it_to_the_surface_Å": {"Ga192": [1.96, 2.03, 2.25]}, "ligands'_bonds_to_metal_atoms_Å": ["OCH₃: O195–Ga44 1.89, O195–Ga192 1.93", "OCH₃: O200–Ga48 1.86, O200–Ga192 1.96"], "rise_from_its_starting_place_Å": -0.01, "bader_charges_e": {"Ga192": 2.12, "O195": -1.22, "O200": -1.21, "sum over the ligands": -1.17}, "gap_eV": {"r²SCAN+rVV10": 3.42, "HSE06-D3(BJ)": 4.71}, "band_edges_from_the_vacuum_eV": {"r²SCAN+rVV10": {"highest_filled": -8.55, "lowest_empty": -5.13}, "HSE06-D3(BJ)": {"highest_filled": -9.47, "lowest_empty": -4.76}}, "dipole_e_Å": 0.72, "positions_Å": "Ga44 1.24 7.69 14.89; Ga48 1.40 11.27 15.01; F172 0.55 9.53 14.96; F177 -1.68 8.30 16.71; Ga192 -0.10 9.50 17.12; F193 -1.45 10.78 16.54; F194 -0.25 9.51 18.85; O195 1.14 8.07 16.73; C196 1.68 7.29 17.84; H197 2.44 6.62 17.45; H198 2.13 7.98 18.55; H199 0.88 6.71 18.30; O200 1.10 11.02 16.82; C201 1.13 12.10 17.78; H202 1.04 11.67 18.77; H203 0.30 12.79 17.60; H204 2.09 12.62 17.70"}, {"state": "CH₃OH", "formula": "CH₄O", "bonded_neighbours_Å": {"H1": "O2 0.96"}, "bader_charges_e": {"H1": 0.56, "O2": -1.11}}, {"state": "HF", "formula": "HF", "bonded_neighbours_Å": {"H1": "F2 0.92"}, "bader_charges_e": {"H1": 0.72, "F2": -0.72}}, {"state": "the surface without its Ga atom and 3 F", "formula": "Ga₄₈F₁₄₄", "other_starts_relaxed_by_dft_lie_higher_by_eV": [0.28, 0.46], "bonded_neighbours_Å": {"F172": "Ga44 1.84, Ga48 1.94", "F184": "Ga48 1.74", "F177": "Ga15 1.74", "Ga44": "F173 1.83, F96 1.84, F172 1.84, F171 1.85, F175 1.85", "Ga29": "F78 1.83, F135 1.84, F116 1.84, F77 1.85, F97 1.85"}, "gap_eV": {"r²SCAN+rVV10": 4.49, "HSE06-D3(BJ)": 6.03}, "dipole_e_Å": 0.01, "positions_Å": "Ga29 -2.14 11.32 14.68; Ga44 1.17 7.77 14.68; F172 1.01 9.45 15.44; F177 -2.69 8.33 16.70; F184 1.10 11.87 16.70"}, {"state": "GaF(OCH₃)₂", "formula": "GaC₂H₆O₂F", "other_starts_relaxed_by_dft_lie_higher_by_eV": [0.09], "bonded_neighbours_Å": {"Ga1": "O3 1.75, O8 1.75, F2 1.75"}, "bader_charges_e": {"Ga1": 1.91, "F2": -0.73, "O3": -1.16, "O8": -1.16}, "homo_lumo_gap_eV": {"r²SCAN+rVV10": 4.98, "HSE06-D3(BJ)": 6.08}, "positions_Å": "Ga1 8.16 9.42 8.16; F2 9.04 9.08 6.68; O3 7.46 8.08 9.03; C4 7.60 6.74 8.55; H5 6.61 6.33 8.33; H6 8.21 6.68 7.64; H7 8.07 6.14 9.32; O8 8.03 11.08 8.68; C9 8.64 12.13 7.92; H10 9.39 12.62 8.54; H11 9.12 11.77 7.01; H12 7.87 12.86 7.65"}, {"state": "GaF₃", "formula": "GaF₃", "bonded_neighbours_Å": {"Ga1": "F4 1.72, F2 1.72, F3 1.72"}, "bader_charges_e": {"Ga1": 2.07, "F4": -0.69}}, {"state": "(GaF(OCH₃)₂)₂", "formula": "Ga₂C₄H₁₂O₄F₂", "bonded_neighbours_Å": {"Ga1": "F2 1.75, O8 1.77, O3 1.90, O15 1.91", "Ga13": "F14 1.75, O20 1.77, O3 1.90, O15 1.91"}, "bader_charges_e": {"Ga1": 1.99, "Ga13": 1.99, "F14": -0.74, "O20": -1.19}}, {"state": "Si(CH₃)₃(OCH₃)", "formula": "SiC₄H₁₂O", "bonded_neighbours_Å": {"Si1": "O14 1.65, C6 1.86, C10 1.87, C2 1.87"}, "bader_charges_e": {"Si1": 3.05, "C10": -0.73, "O14": -1.42}}, {"state": "SiF(CH₃)₃", "formula": "SiC₃H₉F", "bonded_neighbours_Å": {"Si1": "F2 1.61, C11 1.86, C3 1.86, C7 1.86"}, "bader_charges_e": {"Si1": 3.06, "F2": -0.88, "C11": -0.75}}]}, "run_times": ["r²SCAN+rVV10 relaxation in our DFT code, with the learned potential PET-MAD choosing the steps, 14 runs (192 to 204 atoms): 109 to 380 s each on 16 vCPUs (AMD EPYC, Intel Xeon).", "r²SCAN+rVV10 single point in our DFT code, with a search for lower electronic states, 14 runs (192 to 204 atoms): 132 to 470 s each on 16 vCPUs (AMD EPYC, AMD EPYC 9755, Intel Xeon, Intel Xeon 6975P-C).", "search for low forms with the learned potential PET-MAD and D3(BJ), 8 runs (192 to 204 atoms): 2,551 to 5,987 s each on 16 vCPUs (AMD EPYC, Intel Xeon).", "rev-vdW-DF2 single point in our DFT code, with a search for lower electronic states, 5 runs (192 to 204 atoms): 103 to 236 s each on 16 vCPUs (AMD EPYC, AMD EPYC 9755, Intel Xeon).", "RPBE single point in our DFT code, with a search for lower electronic states, 5 runs (192 to 204 atoms): 83 to 178 s each on 16 vCPUs (AMD EPYC, Intel Xeon).", "HSE06-D3(BJ) single point in our DFT code, with a search for lower electronic states, 3 runs (192 to 196 atoms): 747 to 936 s each on 16 vCPUs (Intel Xeon).", "a run of our DFT code that needed more memory, 3 runs (192 to 196 atoms): 757 to 2,303 s each on 16 vCPUs (AMD EPYC, Intel Xeon).", "ωB97M-V single point in our DFT code, with a search for lower electronic states, 3 runs (192 to 196 atoms): 1,040 to 5,273 s each on 32 vCPUs (AMD EPYC, Intel Xeon).", "HSE06-D3(BJ) single point in our DFT code, with a search for lower electronic states, 2 runs (200 to 204 atoms): 32 s each on one H100.", "ωB97M-V single point in our DFT code, with a search for lower electronic states, 2 runs (200 to 204 atoms): 74 to 78 s each on one H100.", "search for a molecule's low forms with the learned potential OrbMol-v2, 7 runs (2 to 23 atoms): 9 to 144 s each on 8 vCPUs (AMD EPYC, Intel Xeon).", "r²SCAN+rVV10 relaxation of a molecule in our DFT code, with the learned potential OrbMol-v2 choosing the steps, 8 runs (2 to 24 atoms): 12 to 123 s each on 16 vCPUs (AMD EPYC, Intel Xeon).", "r²SCAN+rVV10 single point of a molecule in our DFT code, with a search for lower electronic states, 7 runs (2 to 18 atoms): 29 to 178 s each on 8 vCPUs (AMD EPYC, Intel Xeon).", "rev-vdW-DF2 single point of a molecule in our DFT code, with a search for lower electronic states, 6 runs (2 to 18 atoms): 18 to 124 s each on 8 vCPUs (AMD EPYC, Intel Xeon).", "RPBE single point of a molecule in our DFT code, with a search for lower electronic states, 6 runs (2 to 18 atoms): 9 to 63 s each on 8 vCPUs (AMD EPYC, Intel Xeon).", "HSE06-D3(BJ) single point of a molecule in our DFT code, with a search for lower electronic states, 4 runs (2 to 14 atoms): 19 to 38 s each on 8 vCPUs (AMD EPYC).", "ωB97M-V single point of a molecule in our DFT code, with a search for lower electronic states, 3 runs (2 to 6 atoms): 61 to 80 s each on 8 vCPUs (AMD EPYC).", "HSE06-D3(BJ) single point of a molecule in our DFT code, with a search for lower electronic states, 2 runs (12 to 24 atoms): 37 to 334 s each on 16 vCPUs (AMD EPYC, Intel Xeon).", "ωB97M-V single point of a molecule in our DFT code, with a search for lower electronic states, 2 runs (12 to 24 atoms): 131 to 223 s each on 16 vCPUs (AMD EPYC).", "r²SCAN+rVV10 single point of a molecule in our DFT code, with a search for lower electronic states (24 atoms): 145 s on 16 vCPUs (Intel Xeon).", "rev-vdW-DF2 single point of a molecule in our DFT code, with a search for lower electronic states (24 atoms): 59 s on 16 vCPUs (Intel Xeon).", "RPBE single point of a molecule in our DFT code, with a search for lower electronic states (24 atoms): 27 s on 16 vCPUs (AMD EPYC).", "HSE06-D3(BJ) single point of a molecule in our DFT code, with a search for lower electronic states (18 atoms): 10 s on one H200.", "ωB97M-V single point of a molecule in our DFT code, with a search for lower electronic states, 2 runs (14 to 18 atoms): 18 to 20 s each on one H200.", "a run of our DFT code that needed more memory (14 atoms): 55 s on 8 vCPUs (AMD EPYC).", "r²SCAN+rVV10 single point of the bulk crystal in our DFT code, with a search for lower electronic states (8 atoms): 5 s on 16 vCPUs (AMD EPYC).", "rev-vdW-DF2 single point of the bulk crystal in our DFT code, with a search for lower electronic states (8 atoms): 5 s on 16 vCPUs (AMD EPYC).", "RPBE single point of the bulk crystal in our DFT code, with a search for lower electronic states (8 atoms): 4 s on 16 vCPUs (AMD EPYC).", "HSE06-D3(BJ) single point of the bulk crystal in our DFT code, with a search for lower electronic states (8 atoms): 56 s on 16 vCPUs (AMD EPYC).", "ωB97M-V single point of the bulk crystal in our DFT code, with a search for lower electronic states (8 atoms): 18 s on one H200."]}